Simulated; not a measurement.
{"formula": "Y4Si2O7S3", "space_group": "I4_1/amd", "property": "band gap", "method": {"name": "HSE06, without phonons or spin–orbit coupling, but for the values that name the coupling", "program": "dft", "known_error": "In our tests on 150 semiconductors to which it gave 1 to 4 eV, HSE06 missed the measured gap by 0.3 eV on average, and was up to about 1 eV too narrow in ionic ones."}, "values": {"band_gap_eV": 3.53, "gap_type": "direct", "valence_top_at": "Γ", "conduction_bottom_at": "Γ", "least_direct_gap_eV": 3.53, "band_gap_with_spin_orbit_eV": 3.52}, "measured": ["Measured: band gap 3.6 eV (approximate)."], "structure": {"origin_choice": 2, "cell": {"a": 11.674, "c": 13.638}, "sites": [["Y", "16g", 0.1718, 0.4218, 0.875], ["Y", "16h", 0, 0.0136, 0.3409], ["Si", "16h", 0, 0.1249, 0.0961], ["O", "8e", 0, 0.25, 0.1482], ["O", "16h", 0, 0.0178, 0.1738], ["O", "32i", 0.1224, 0.1089, 0.0415], ["S", "4a", 0, 0.75, 0.125], ["S", "4b", 0, 0.25, 0.375], ["S", "16f", 0.3535, 0, 0]], "relaxed_in": "r²SCAN", "starting_structure": "a measured one from the Crystallography Open Database"}, "ground_state": {"method": "r²SCAN", "program": "dft", "energy_above_hull_meV_per_atom": 0, "band_gap_eV": 2.97, "magnetic_order": "none"}, "notes_on_the_results": {"notes": ["The gap with spin–orbit coupling is HSE06's, less the 0.01 eV that the coupling takes from the gap in r²SCAN on this structure."]}, "run_times": {"this_property": ["HSE06 single point with band energies (64 atoms, 16 k-points, bands at 3 k-points): 67 s on 32 vCPUs (AMD EPYC).", "r²SCAN+SOC single point with band energies (64 atoms, 16 k-points, with a search for the band edges over many further k-points): 68 s on 16 vCPUs (AMD EPYC).", "Together these used 54 vCPU-minutes.", "Of these, the runs added for a study of the band edges with spin–orbit coupling (methods run: r²SCAN+SOC) used 18 vCPU-minutes.", "A calculation may also rest on runs that weren't added for it."]}}